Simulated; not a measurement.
{"material": "amorphous Al₃₅Hf₂₄Si₂₄Zr₁₇ oxynitride with 9% N", "nominal_atomic_percent": {"Al": 12.74, "Hf": 8.74, "N": 5.72, "O": 57.87, "Si": 8.74, "Zr": 6.19}, "how_its_cells_were_made": "The learned potential PET-MAD-S 1.6 cooled 6 melts of about 99 atoms (starting temperature 4000 to 4400 K) at 87 to 96 K/ps, with its pressure corrected to DFT's, to 45% of their starting temperature, and then to 300 K in a few ps. VASP, in r²SCAN+rVV10 without spin, then relaxed each glass's atoms and volume at 0 K. Springs kept the hot anions from pairing. So fast a quench leaves more disorder than a real glass has, and the composition may really crystallise or unmix.", "cell": "Number 1 of 6. One cell's values scatter about the glass's.", "atoms_in_the_cell": {"Al": 12, "Hf": 9, "N": 6, "O": 57, "Si": 9, "Zr": 6}, "structure": {"method": "A learned potential's quench, last relaxed in r²SCAN+rVV10 by our DFT code.", "cubic_cell_side_angstrom": 10.496, "positions_angstrom": {"Al": [[8.3, 1.8, 9.7], [7.05, 7.99, 2.37], [5.85, 4.8, 5.75], [6.7, 2.18, 1.9], [4.8, 3.98, 3.39], [5.34, 0.57, 10.07], [2.53, 3.93, 5.48], [8.6, 0.27, 2.1], [2.4, 0.84, 9.45], [0.56, 1.09, 3.19], [10.35, 10.21, 8.41], [6.03, 7.89, 4.9]], "Hf": [[4.79, 4.23, 0.31], [3.67, 7.3, 6.43], [9.98, 5.74, 1.52], [4.26, 8.9, 2.6], [5.24, 7.39, 9.73], [1.04, 9.49, 0.68], [3.83, 2.75, 7.63], [6.02, 0.46, 4.61], [7.02, 2.42, 7.06]], "N": [[3.88, 0.19, 3.83], [2.59, 8.37, 1.38], [9.84, 2.41, 6.64], [1.31, 4.36, 4.2], [3.55, 3.78, 2.07], [10.29, 6.82, 3.61]], "O": [[9.11, 9.35, 4.3], [5.98, 7.56, 7.93], [10.13, 5.15, 6.11], [7.59, 7.31, 4.12], [3.38, 9.2, 6.61], [7.44, 3.89, 5.65], [2.72, 2.2, 5.91], [4.22, 4.24, 5.0], [10.35, 0.14, 1.93], [7.78, 3.35, 8.95], [0.4, 6.74, 8.09], [9.19, 7.5, 6.16], [5.28, 1.51, 6.44], [1.4, 6.09, 0.26], [2.05, 6.7, 5.41], [5.43, 2.33, 3.29], [0.64, 4.1, 1.64], [7.31, 0.93, 3.06], [1.46, 9.85, 9.25], [3.95, 6.09, 0.57], [9.72, 1.83, 3.99], [3.53, 3.86, 9.41], [2.25, 6.11, 2.73], [8.35, 5.76, 8.0], [8.06, 9.17, 1.5], [5.53, 6.48, 5.9], [6.29, 5.42, 9.79], [4.28, 7.85, 4.33], [10.07, 7.73, 0.78], [8.11, 1.57, 0.9], [1.87, 2.15, 2.9], [6.92, 0.93, 8.9], [6.64, 3.98, 1.6], [4.05, 1.16, 8.97], [2.66, 4.5, 7.11], [8.85, 9.9, 7.47], [1.78, 2.02, 8.32], [3.47, 6.85, 8.48], [1.03, 10.46, 4.4], [7.69, 7.99, 9.66], [4.81, 10.46, 1.25], [6.2, 9.17, 3.47], [5.41, 9.41, 9.45], [9.62, 9.75, 10.01], [7.8, 6.42, 1.84], [6.13, 5.13, 3.7], [5.53, 3.88, 7.33], [0.36, 4.07, 8.72], [9.93, 1.51, 9.08], [5.4, 2.18, 0.54], [6.25, 9.32, 5.97], [7.65, 1.1, 5.7], [8.92, 5.09, 0.01], [2.26, 0.74, 0.71], [0.75, 10.46, 6.88], [8.77, 4.45, 3.07], [5.59, 7.83, 1.38]], "Si": [[8.79, 8.52, 0.15], [7.84, 4.99, 9.32], [1.26, 6.14, 4.12], [2.56, 6.7, 1.23], [9.16, 7.73, 4.53], [9.66, 6.28, 7.15], [0.23, 2.6, 8.08], [7.36, 5.06, 2.62], [1.86, 3.81, 2.62]], "Zr": [[1.81, 5.47, 8.78], [6.9, 9.28, 7.93], [9.47, 3.66, 5.02], [3.74, 1.46, 2.15], [9.66, 0.34, 5.67], [2.57, 0.18, 5.6]]}}, "density": {"method": "The volume that VASP's r²SCAN+rVV10 gave after the learned potential's quench.", "known_error": "It was 4% from the measured density (root mean square) in 45 oxide glasses and dense films.", "g_per_cm3": 5.35}, "thermal_conductivity": {"method": "Calculated by the harmonic theory of Allen and Feldman, in r²SCAN+rVV10 without spin, by our plane-wave PAW DFT code. That relaxed the cell's atoms again at its volume, to 0.003 eV/Å, and found its force constants by perturbation theory, at 500 eV and Γ. They were interpolated to 4×4×4 wavevectors, with the long-ranged forces of the Born charges. A mode's diffusivity sums its couplings to the others by the heat flux, and we gave that sum's delta function a Gaussian's standard deviation of 1.4 meV, which is four spacings of the lower half of the modes. The modes have Bose–Einstein statistics, and the structure is frozen at every temperature. Anharmonicity, the long free paths of sound waves, any electrons' heat and a film's interfaces are left out.", "known_error": "It usually reads low, and it failed its check on films. For about 55 bulk oxide glasses at room temperature, it gave a median 0.8 of the measured value, and 0.65 to 1.1 for eight in ten. About a quarter of those were measured as diffusivities, which we multiplied by our own heat capacities. For 19 oxide and nitride films the median was 0.8 too, but that range was 0.5 to 1.6, and it predicted the changes between one laboratory's films no better than assuming none. In–Zn and In–Ga–Zn oxides read 0.45 to 0.75, and no oxide of Hf or Zr could be checked. Other temperatures are nearly unchecked, and the cold values can be much lower still, as Si₃N₄'s was at 100 K.", "at_300_k_w_per_m_k": 0.913, "along_x_y_and_z_at_300_k_w_per_m_k": [0.927, 0.869, 0.942], "by_temperature_w_per_m_k": {"100 K": 0.409, "150 K": 0.593, "200 K": 0.732, "250 K": 0.836, "300 K": 0.913, "400 K": 1.01, "500 K": 1.07, "600 K": 1.11}}, "dielectric_response": {"method": "Perturbation theory in r²SCAN+rVV10 by our DFT code, on a shifted 2×2×2 mesh, with the ions' part from the harmonic modes at Γ. One soft mode can dominate that part in a cell.", "known_error": "These weren't themselves checked against measurements. In 356 oxide cells both constants were a median 2% above those of a method in VASP, whose static constant erred by about 25% against measured oxides. That one was 1.6 to 1.8 times too high for five of nine films with much La or Zr, and only 0.4 to 0.6 of the four highest measured constants, those of Nb₂O₅, SrTa₂O₆, LaLuO₃ and a bismuth borate.", "electronic_dielectric_constant": 3.71, "static_dielectric_constant": 14.1, "mean_born_charges_e": {"Al": 2.89, "Hf": 4.8, "N": -2.57, "O": -2.15, "Si": 3.5, "Zr": 4.76}}, "run_times": ["r²SCAN+rVV10 relaxation, perturbation theory with a field and Allen–Feldman sums in our DFT code (99 atoms): 428 s on 16 vCPUs (AMD EPYC)."]}